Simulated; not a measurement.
{"formula": "CaFe6Ge6", "space_group": "P6/mmm", "property": "altermagnetism and spin splitting", "method": {"name": "r²SCAN", "program": "dft", "known_error": "Its classing of a given order agreed with a second analysis for all 137 antiferromagnets in our tests, so it is as sure as the calculated order and structure."}, "notes": ["The remaining notes are on the crystal's structure and ground state.", "r²SCAN puts the magnetic metals Cr, Fe and Co too low in energy beside many of their compounds, so one that has been made can seem unstable, most of all where that element is among its competing phases.", "r²SCAN can give a metal moments that are too large, or that the real one lacks, and can choose the wrong order."], "values": {"is_altermagnet": false, "largest_spin_moment_within_a_sphere_μB": 2.55, "best_other_order_less_best_altermagnet_meV_per_magnetic_atom": -305}, "structure": {"cell": {"a": 5.12, "c": 8.164}, "sites": [["Ca", "1a", 0, 0, 0], ["Fe", "6i", 0.5, 0, 0.2507], ["Ge", "2c", "1/3", "2/3", 0], ["Ge", "2d", "1/3", "2/3", 0.5], ["Ge", "2e", 0, 0, 0.3466]], "relaxed_in": "r²SCAN", "starting_structure": "a guess, made by putting other elements into another crystal's structure, and relaxing or resizing it with learned potentials"}, "ground_state": {"method": "r²SCAN", "program": "dft", "energy_above_hull_meV_per_atom": 26, "magnetic_order": "antiferromagnetic"}, "notes_on_the_results": {"notes": ["In the calculated order, spins are parallel out to 2.56 Å, and opposed in all of the Fe–Fe pairs at 4.07 Å and in all at 4.09 Å. The real crystal's pattern can be another.", "It isn't an altermagnet, since an inversion takes one spin's atoms to the other's, which makes the two spins' bands the same at every k-point. Of the orders that were searched, the best altermagnet lies 305 meV per Fe higher. That compares the best order of each sort on the structure and k-points of the search's rougher runs, and so leaves out what each gains by relaxing."]}}